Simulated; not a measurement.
{"formula": "AgZn(SeO4)2", "space_group": "C2/m", "property": "altermagnetism and spin splitting", "method": {"name": "r²SCAN", "program": "dft", "known_error": "Its classing of a given order agreed with a second analysis for all 137 antiferromagnets in our tests, so it is as sure as the calculated order and structure."}, "notes": ["These values belong to the calculated collinear order, which may well not be the real one, and another order would have others.", "In the calculated order, spins are opposed in half of the Ag–Ag pairs at 4.98 Å and in all at 5.57 Å. The real crystal's pattern can be another.", "The remaining notes are on the crystal's structure and ground state.", "r²SCAN can choose the wrong magnetic order, or give one to a crystal that really has none."], "caution": "The crystal's structure or ground state is in some doubt; see the notes after the results.", "structure": {"cell": {"a": 8.257, "b": 5.569, "c": 6.933, "beta": 92.29}, "sites": [["Ag", "2a", 0, 0, 0], ["Zn", "2c", 0, 0, 0.5], ["Se", "4i", 0.3505, 0, 0.2685], ["O", "4i", 0.2379, 0, 0.4558], ["O", "4i", 0.2524, 0, 0.0556], ["O", "8j", 0.0315, 0.2582, 0.7251]], "relaxed_in": "r²SCAN", "starting_structure": "a calculated one, made by putting other elements into a structure from the Materials Project or the Crystallography Open Database and relaxing it with the learned potential PET-OMat"}, "values": {"is_altermagnet": false, "largest_spin_moment_within_a_sphere_μB": 0.47}, "ground_state": {"method": "r²SCAN", "program": "dft", "energy_above_hull_meV_per_atom": 17, "magnetic_order": "antiferromagnetic"}, "notes_on_the_results": {"notes": ["It isn't an altermagnet, since a translation takes one spin's atoms to the other's, which makes the two spins' bands the same at every k-point. None of the orders that were searched is one.", "The remaining notes are on the crystal's structure and ground state.", "Without a U, the gap in r²SCAN of a compound with moments on an open d shell can be several times too narrow."]}}